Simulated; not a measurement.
{"formula": "ZrAu4In", "space_group": "Cmmm", "property": "electric field gradients and quadrupole couplings", "method": {"name": "r²SCAN", "program": "dft", "known_error": "These runs use's own PAW data, which differ from the ground state's."}, "notes": ["The gradients are for atoms at rest. Vzz is the tensor's principal value of largest size. A coupling is the size of eQVzz/h, for the isotope's tabulated quadrupole moment Q (Stone, IAEA, INDC(NDS)-0833, 2021). A site's number counts its element's sites in the structure's order.", "Spin–orbit coupling is left out, which can move the gradients at and beside Au and In. In our tests it moved some heavy elements' by next to nothing, and Bi's in Bi₂Se₃ by over half."], "caution": "Some of these results are doubtful; see the notes after them.", "values": {"sites": {"Zr": {"Vzz_1e21_V_per_m2": -8.05, "asymmetry": 0.08, "isotope": "91Zr", "quadrupole_coupling_size_MHz": 34.3, "highest_NQR_line_MHz": 10.3}, "Au1": {"Vzz_1e21_V_per_m2": -10.5, "asymmetry": 0.91, "Vzz_axis": "along b (along its bonds to Au and Zr)", "isotope": "197Au", "quadrupole_coupling_size_MHz": 139, "highest_NQR_line_MHz": 78.2}, "Au2": {"Vzz_1e21_V_per_m2": -5.61, "asymmetry": 0.12, "Vzz_axis": "along b (along its bonds to Au and In)", "isotope": "197Au", "quadrupole_coupling_size_MHz": 74.1, "highest_NQR_line_MHz": 37.2}, "In": {"Vzz_1e21_V_per_m2": 2.17, "asymmetry": 0.91, "isotope": "115In", "quadrupole_coupling_size_MHz": 40.4, "highest_NQR_line_MHz": 6.27}}}, "structure": {"cell": {"a": 5.023, "b": 8.871, "c": 5.024}, "sites": [["Zr", "2a", 0, 0, 0], ["Au", "4i", 0, 0.3313, 0], ["Au", "4j", 0, 0.1652, 0.5], ["In", "2c", 0.5, 0, 0.5]], "relaxed_in": "r²SCAN", "starting_structure": "a calculated one from the Alexandria database"}, "ground_state": {"method": "r²SCAN", "program": "dft", "energy_above_hull_meV_per_atom": 11, "magnetic_order": "none"}, "notes_on_the_results": {"notes": ["By Löwdin's projections in the DFT code, Au1's d orbitals hold 9.61 electrons, and dxy + dx²−y² − (dxz + dyz)/2 − dz² is +0.04, with z along the axis of Vzz; Au2's d orbitals hold 9.65 electrons, and dxy + dx²−y² − (dxz + dyz)/2 − dz² is +0.02, with z along the axis of Vzz. These counts move charge from anions to cations, so they compare only between sites with like neighbours, and to about 0.03 electron. A positive imbalance makes Vzz more positive, but uneven p orbitals, which aren't counted, often outweigh it.", "The gradient at Au1 and Au2 is less sure than the known error says. Those of linear gold(I) were 11 to 38% too small, and those of square-planar gold(III) up to 1.9 mm/s off, most of all where the measured one is near zero.", "At Zr and In, a coarser mesh of k-points may change the gradient by up to a quarter, or by 0.04 × 10²¹ V/m² where it is small.", "Where the asymmetry is near 1, Vzz's sign and axis say little."]}, "run_times": {"this_property": ["r²SCAN single point with electric field gradients (6 atoms, 3,584 k-points): 1.8 min on 4 vCPUs (Intel Xeon).", "r²SCAN single point with electric field gradients on a coarser k-mesh as a check (6 atoms, 1,944 k-points): 25 s on 4 vCPUs (Intel Xeon).", "r²SCAN single point (6 atoms, 800 k-points): 15 s on 4 vCPUs (AMD EPYC).", "Together these used 9.7 vCPU-minutes."]}}